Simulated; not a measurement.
{"title": "On NiCl₂(10-14), one Ni atom takes 2 H in exchange for the surface's halide", "sort": "ligand exchange", "process": "A model of a step in thermal atomic layer etching. Materials and reagents are varied systematically, so this pair needn't be a known or workable etch.", "surface": "NiCl₂(10-14). The reacting atom is one of the top Ni atoms, chosen for its low coordination. It starts with 5 Cl as neighbours, of which no Cl is terminal.", "notation": "Each energy is that of its equation's right side less the left, so it's negative where energy is released. What isn't in square brackets is a gas.", "series": [{"series": "On chlorides, heavier halides and chlorinated surfaces, a metal atom takes 2 H in exchange for the surface's halide", "what_changes": "the surface", "here": "NiCl₂(10-14)"}, {"series": "On the (10-14) face of a dichloride of the CdCl₂ type, a metal atom takes 2 H in exchange for the surface's halide", "what_changes": "the compound", "here": "NiCl₂"}, {"series": "On NiCl₂(10-14), one Ni atom takes 2 of an anionic ligand in exchange for the surface's halide", "what_changes": "the ligand", "here": "H"}, {"series": "On NiCl₂(10-14), one Ni atom takes one H after another", "what_changes": "their number", "here": 2}, {"series": "On chlorides, heavier halides and chlorinated surfaces, a metal atom takes as many H as its valence", "what_changes": "the surface", "here": "NiCl₂(10-14)"}], "method": {"slab": "The slab was cut from the crystal, at r²SCAN+rVV10's lattice, as a stoichiometric and nonpolar one whose ending the learned potential PET-MAD chose. Both its sides were relaxed in r²SCAN+rVV10 before its lowest atoms were held. Its ions start in high spin, all parallel. The searches for lower electronic states keep that order, and no Hubbard U is used. For this record DFT relaxed all but the 18 held atoms of the slab's 72 (Ni₂₄Cl₄₈), in a periodic cell of 12.48 by 12.48 Å at 112° (1.44 nm²) that is 27.5 Å high.", "dft": "Plane-wave PAW DFT in our DFT code, with a cutoff of 570 eV (around which the plane waves fade out), the Γ point alone, Gaussian smearing of 0.02 eV and a dipole correction. Each gas is one molecule in a box, at the same cutoff. Structures were converged on r²SCAN+rVV10's own forces, to 0.03 eV/Å unless a doubt says otherwise, by our optimiser, in which a learned potential only chooses the next point. Each energy is then a single point with a search for lower electronic states, magnetic ones included. The values in HSE06-D3(BJ), rev-vdW-DF2, RPBE and ωB97M-V are such single points on r²SCAN+rVV10's structures, and not those methods' own minima or saddles. RPBE has no dispersion term, so can put a state that dispersion binds, as it does a large adsorbed molecule, far too high.", "search": "Each changed surface was searched with the potential PET-MAD-S 1.6, learned from r²SCAN without spin, with D3(BJ) added, in 288 to 576 relaxations from random starts, short hot dynamics, ligands placed anew and hops of anions. That potential was shown Mg in place of Ni, and Zn for the reacting atom, and in a second search Ni itself there, for low spin. The lowest forms were then annealed and ranked again by a second learned potential, for further starts. Only forms in which every ligand is whole and bonded to the reacting atom, and no other metal atom has moved by over 1.6 Å, were counted. Those counts include a deeper search, from new starts and with more moves of anions, for the surface with 2 H on its Ni atom and 2 Cl fewer and the surface without its Ni atom and 2 Cl. The vacancy was also searched without the limit on moves, which gained 0.1 eV at most. Molecules' shapes and spins were searched with the learned potential OrbMol-v2. DFT relaxed the lowest one or few of each, and its own lowest is given. A lower form may exist.", "crystal": "The bulk crystal is NiCl₂ in the space group R-3m, relaxed in r²SCAN+rVV10, with a 7×7×7 mesh of k-points. It starts as a ferromagnet, and its largest moment in μB ends at 1.7 in HSE06-D3(BJ), 1.5 in RPBE, 1.4 in rev-vdW-DF2, 1.6 in r²SCAN+rVV10 and 1.7 in ωB97M-V."}, "known_errors": ["This sort missed our check against the temperatures at which chlorosilanes and TiCl₄ begin to etch fluoride powders, which tests only an order. Over 17 cases, the energy of an atom's whole removal from one flat face in r²SCAN+rVV10 put 28 of 38 like pairs (74%) in the measured order, where the mark was 75% and chance gives 50%. Those cases rest on seven slabs, and no other ligand or sort of surface was tested.", "A search with twice the effort and another seed led DFT to a form of one of the changed surfaces over 0.1 eV lower in 11 of 46 repeated cases (by up to 1.33 eV). Those repeats were made without any deeper search. On halides, slabs with 1.5 to 2.1 times the atoms changed 12 cases' energies by 0.076 eV on average (2.1% of their mean size), and by at most 0.22. VASP, on the same structures and where it found the same total moments, changed 26 cases' energies by 0.035 eV on average (1.3% of their mean size), and by at most 0.18. A finer k-mesh changed 24 cases' energies by 0.007 eV on average (0.2% of their mean size), and by at most 0.08.", "With two or more ligands on the atom, one search alone can miss a far lower form. ", "Molecules and crystals passed our check of the changes between like cases, against measured or tabulated enthalpies, which include the vibrations that these energies lack. r²SCAN+rVV10's mean errors, with their shares of the enthalpies' mean size, were 0.17 eV (5%) for 19 sublimations of halides, 0.10 eV (9%) for 13 gaseous dimers and adducts, 0.31 eV (33%) for 9 gas reactions that each exchange two to four F for Cl (half of it from InF₃ alone) and 0.33 eV (35%) for 4 reactions that form gaseous acetylacetonates. In the first two groups its values mostly lie above the enthalpies. On r²SCAN+rVV10's structures the four shares were 4, 8, 50 and 52% in HSE06-D3(BJ); 11, 10, 39 and 46% in rev-vdW-DF2; 43, 42, 41 and 53% in RPBE; 4, 5, 35 and 24% in ωB97M-V.", "Energies are electronic ones, extrapolated to no smearing, with no zero-point, thermal or entropy terms and no spin–orbit coupling. They hold for this slab and coverage, and the slab's size wasn't varied for this case.", "These are differences between minima. No barrier was calculated, nor any decomposition of the ligands, and each gas is the one written molecule, though some would condense or form larger ones."], "doubts": ["Some of these results are doubtful; see the notes after them."], "values": [{"quantity": "energy to take up the last ligand from its acid", "definition": "[the surface with 1 H on its Ni atom and 1 Cl fewer] + H₂ → [the surface with 2 H on its Ni atom and 2 Cl fewer] + HCl", "eV": {"r²SCAN+rVV10": 1.15, "HSE06-D3(BJ)": 1.51, "rev-vdW-DF2": 0.45, "RPBE": 0.16}, "agreement": "The 3 methods with dispersion agree on the sign, and span 1.06 eV, or 92% of r²SCAN+rVV10's value. RPBE, without dispersion, has the same sign as r²SCAN+rVV10."}, {"quantity": "energy for the atom to leave with its ligands", "definition": "[the surface with 2 H on its Ni atom and 2 Cl fewer] → [the surface without its Ni atom and 2 Cl] + NiH₂", "eV": {"r²SCAN+rVV10": 3.44, "HSE06-D3(BJ)": 2.87, "rev-vdW-DF2": 3.87, "RPBE": 2.9}, "agreement": "The 3 methods with dispersion agree on the sign, and span 1.00 eV, or 29% of r²SCAN+rVV10's value. RPBE, without dispersion, has the same sign as r²SCAN+rVV10."}, {"quantity": "energy for the atom to leave as its plain halide", "definition": "[the starting surface] → [the surface without its Ni atom and 2 Cl] + NiCl₂", "eV": {"r²SCAN+rVV10": 3.42, "HSE06-D3(BJ)": 3.31, "rev-vdW-DF2": 2.75, "RPBE": 1.39, "ωB97M-V": 3.47}, "agreement": "The 4 methods with dispersion agree on the sign, and span 0.72 eV, or 21% of r²SCAN+rVV10's value. RPBE, without dispersion, has the same sign as r²SCAN+rVV10."}, {"quantity": "energy of the whole removal from this site", "definition": "[the starting surface] + 2 H₂ → [the surface without its Ni atom and 2 Cl] + NiH₂ + 2 HCl", "eV": {"r²SCAN+rVV10": 6.51, "HSE06-D3(BJ)": 6.17, "rev-vdW-DF2": 5.79, "RPBE": 4.23, "ωB97M-V": 6.29}, "agreement": "The 4 methods with dispersion agree on the sign, and span 0.72 eV, or 11% of r²SCAN+rVV10's value. RPBE, without dispersion, has the same sign as r²SCAN+rVV10."}, {"quantity": "energy of the whole removal from the bulk crystal", "definition": "[one Ni atom's share of the bulk crystal] + 2 H₂ → NiH₂ + 2 HCl", "eV": {"r²SCAN+rVV10": 5.7, "HSE06-D3(BJ)": 5.43, "rev-vdW-DF2": 5.07, "RPBE": 3.73, "ωB97M-V": 5.45}, "agreement": "The 4 methods with dispersion agree on the sign, and span 0.63 eV, or 11% of r²SCAN+rVV10's value. RPBE, without dispersion, has the same sign as r²SCAN+rVV10."}], "notes": ["In the search for the surface with 1 H on its Ni atom and 1 Cl fewer, DFT met a form 0.27 eV lower in which the reacting ion's moment had turned over, against the order that is kept. That form was passed over, so the state may be metastable.", "For NiH₂, a form whose total moment is 2 μB smaller lies only 0.07 eV higher in r²SCAN+rVV10. The other methods didn't calculate it.", "In rev-vdW-DF2 a slab has next to no gap where r²SCAN+rVV10 gives it one, so those values are less sure.", "HSE06-D3(BJ)'s values are less sure, since the program warned of the surface with 1 H on its Ni atom and 1 Cl fewer (dispersion reference change)."], "states": {"about": "All of these are r²SCAN+rVV10's, unless a key names another method. An atom's number is its place in the cell, and a bonded neighbour is any atom within about 1.3 times the sum of the covalent radii. Atoms' moments are Hirshfeld's. A slab's gap and edges are those of the whole thin slab at its k-points, surface states and underside included, so they aren't the material's own. Where a molecule has no bound empty level, its LUMO is a state of its box. The dipole is the whole cell's, and is positive where its positive end is on top. Numbers differ from state to state. Positions are those of the reacting atom, its ligands and their bonded neighbours, or of the atoms around a vacancy, with the vacuum along +z.", "each": [{"state": "the starting surface", "formula": "Ni₂₄Cl₄₈", "bonded_neighbours_Å": {"Ni23": "Cl61 2.30, Cl66 2.30, Cl48 2.32, Cl58 2.41, Cl57 2.41"}, "bonds_that_tie_it_to_the_surface_Å": {"Ni23": [2.3, 2.3, 2.32, 2.41, 2.41]}, "bader_charges_e": {"Ni23": 1.11}, "moments_muB": {"cell": 48.0, "Ni23": 1.62, "sizes on the other Ni": "1.59 to 1.62"}, "gap_eV": {"r²SCAN+rVV10": 1.77, "HSE06-D3(BJ)": 3.66}, "band_edges_from_the_vacuum_eV": {"r²SCAN+rVV10": {"highest_filled": -6.74, "lowest_empty": -4.97}, "HSE06-D3(BJ)": {"highest_filled": -7.54, "lowest_empty": -3.88}}, "dipole_e_Å": 0.0, "positions_Å": "Ni23 9.66 1.98 13.49; Cl48 9.74 2.10 11.17; Cl57 9.17 4.34 13.56; Cl58 12.03 2.41 13.56; Cl61 10.26 -0.20 13.86; Cl66 7.41 1.73 13.87"}, {"state": "the surface with 1 H on its Ni atom and 1 Cl fewer", "formula": "Ni₂₄HCl₄₇", "other_starts_relaxed_by_dft_lie_higher_by_eV": [0.0, 0.0, 0.0, 0.0, 0.01, 0.45], "bonded_neighbours_Å": {"Ni23": "H72 1.75, Cl48 2.32, Cl61 2.33, Cl57 2.38, Cl58 2.51"}, "bonds_that_tie_it_to_the_surface_Å": {"Ni23": [2.32, 2.33, 2.38, 2.51]}, "ligands'_bonds_to_metal_atoms_Å": ["H: H72–Ni22 1.75, H72–Ni23 1.75"], "rise_from_its_starting_place_Å": -0.03, "bader_charges_e": {"Ni23": 1.06, "H72": -0.42}, "moments_muB": {"cell": 48.0, "Ni23": 1.66, "sizes on the other Ni": "1.58 to 1.66"}, "gap_eV": {"r²SCAN+rVV10": 1.33, "HSE06-D3(BJ)": 3.09}, "dipole_e_Å": 0.05}, {"state": "the surface with 2 H on its Ni atom and 2 Cl fewer", "formula": "Ni₂₄H₂Cl₄₆", "other_starts_relaxed_by_dft_lie_higher_by_eV": [0.0, 0.19, 0.32, 0.55, 0.69, 0.69, 1.34], "bonded_neighbours_Å": {"Ni23": "H72 1.46, H71 1.48, Cl60 2.20, Cl48 2.30"}, "bonds_that_tie_it_to_the_surface_Å": {"Ni23": [2.2, 2.3]}, "ligands'_bonds_to_metal_atoms_Å": ["H: H71–Ni19 1.78, H71–Ni23 1.48", "H: H72–Ni23 1.46"], "rise_from_its_starting_place_Å": -0.35, "bader_charges_e": {"Ni23": 0.55, "H71": -0.2, "H72": -0.17, "sum over the ligands": -0.37}, "moments_muB": {"cell": 46.0, "Ni23": 0.38, "sizes on the other Ni": "1.50 to 1.64"}, "gap_eV": {"r²SCAN+rVV10": 0.41, "HSE06-D3(BJ)": 2.56}, "band_edges_from_the_vacuum_eV": {"r²SCAN+rVV10": {"highest_filled": -5.71, "lowest_empty": -5.3}, "HSE06-D3(BJ)": {"highest_filled": -6.82, "lowest_empty": -4.26}}, "dipole_e_Å": 0.03, "positions_Å": "Ni19 12.08 2.51 11.10; Ni23 11.07 1.67 13.13; Cl48 9.75 2.08 11.29; Cl60 10.27 -0.26 13.84; H71 11.99 2.80 12.85; H72 12.20 1.56 14.04"}, {"state": "H₂", "formula": "H₂", "bonded_neighbours_Å": {"H1": "H2 0.74"}, "bader_charges_e": {"H1": 0.0, "H2": 0.0}}, {"state": "HCl", "formula": "HCl", "bonded_neighbours_Å": {"H1": "Cl2 1.28"}, "bader_charges_e": {"H1": 0.29, "Cl2": -0.29}}, {"state": "the surface without its Ni atom and 2 Cl", "formula": "Ni₂₃Cl₄₆", "other_starts_relaxed_by_dft_lie_higher_by_eV": [0.0, 1.11], "bonded_neighbours_Å": {"Cl47": "Ni19 2.32, Ni16 2.32", "Cl57": "Ni23 2.20, Ni19 2.41", "Cl56": "Ni22 2.20, Ni16 2.41", "Ni23": "Cl57 2.20, Cl59 2.24, Cl60 2.29, Cl58 2.30", "Ni22": "Cl56 2.20, Cl63 2.24, Cl54 2.29, Cl45 2.29", "Cl59": "Ni23 2.24, Ni17 2.34", "Ni21": "Cl52 2.36, Cl53 2.37, Cl55 2.38, Cl58 2.40, Cl33 2.40, Cl60 2.44", "Ni17": "Cl61 2.29, Cl33 2.32, Cl59 2.34, Cl48 2.39, Cl60 2.41"}, "moments_muB": {"cell": 46.0, "sizes on the other Ni": "1.59 to 1.64"}, "gap_eV": {"r²SCAN+rVV10": 1.41, "HSE06-D3(BJ)": 3.27}, "dipole_e_Å": 0.2, "positions_Å": "Ni17 15.47 -1.84 13.50; Ni21 15.00 0.59 11.11; Ni22 6.77 4.25 13.47; Ni23 12.85 0.17 13.47; Cl47 9.73 2.09 11.12; Cl56 8.97 4.28 13.61; Cl57 12.05 2.21 13.61; Cl59 13.18 -2.00 13.97"}, {"state": "NiH₂", "formula": "NiH₂", "other_starts_relaxed_by_dft_lie_higher_by_eV": [0.07], "bonded_neighbours_Å": {"Ni1": "H3 1.52, H2 1.52"}, "bader_charges_e": {"Ni1": 0.62, "H2": -0.31, "H3": -0.31}, "moments_muB": {"molecule": 2.0, "Ni1": 1.77, "H2": 0.11, "H3": 0.11}, "homo_lumo_gap_eV": {"r²SCAN+rVV10": 1.57, "HSE06-D3(BJ)": 3.4}, "positions_Å": "Ni1 8.17 7.56 7.82; H2 9.34 8.44 8.19; H3 6.67 7.72 7.99"}, {"state": "NiCl₂", "formula": "NiCl₂", "bonded_neighbours_Å": {"Ni1": "Cl3 2.04, Cl2 2.04"}, "bader_charges_e": {"Ni1": 0.99, "Cl3": -0.49}, "moments_muB": {"molecule": 2.0, "Ni1": 1.55, "Cl2": 0.22, "Cl3": 0.22}}]}, "notes_on_the_results": {"doubts": ["In the surface with 2 H on its Ni atom and 2 Cl fewer two Ni atoms are only 2.39 Å apart, against 3.41 at the start, so they may have bonded."]}, "run_times": ["r²SCAN+rVV10 relaxation in our DFT code, with the learned potential PET-MAD choosing the steps, 26 runs (69 to 72 atoms): 149 to 1,452 s each on 16 vCPUs (AMD EPYC, Intel Xeon, Intel Xeon 6975P-C).", "r²SCAN+rVV10 single point in our DFT code, with a search for lower electronic states, 26 runs (69 to 72 atoms): 85 to 898 s each on 16 vCPUs (AMD EPYC, AMD EPYC 9755, Intel Xeon, Intel Xeon 6975P-C).", "search for low forms with the learned potential PET-MAD and D3(BJ), 7 runs (69 to 72 atoms): 466 to 845 s each on 16 vCPUs (AMD EPYC, Intel Xeon).", "search for low forms with the learned potential PET-MAD and D3(BJ), 3 runs (69 to 72 atoms): 618 to 865 s each on 32 vCPUs (AMD EPYC, Intel Xeon).", "rev-vdW-DF2 single point in our DFT code, with a search for lower electronic states, 5 runs (69 to 72 atoms): 80 to 264 s each on 16 vCPUs (AMD EPYC, Intel Xeon).", "RPBE single point in our DFT code, with a search for lower electronic states, 5 runs (69 to 72 atoms): 42 to 204 s each on 16 vCPUs (AMD EPYC, Intel Xeon).", "HSE06-D3(BJ) single point in our DFT code, with a search for lower electronic states, 3 runs (69 to 72 atoms): 21 to 25 s each on one H200.", "ωB97M-V single point in our DFT code, with a search for lower electronic states, 3 runs (69 to 72 atoms): 49 to 63 s each on one H200.", "anneals by molecular dynamics, and relaxations with a learned potential, and not DFT, 4 runs (69 to 72 atoms): 74 to 121 s each on one shared H100.", "HSE06-D3(BJ) single point in our DFT code, with a search for lower electronic states, 2 runs (72 atoms): 555 to 561 s each on 16 vCPUs (AMD EPYC).", "ωB97M-V single point in our DFT code, with a search for lower electronic states (72 atoms): 4,131 s on 16 vCPUs (Intel Xeon).", "search for a molecule's low forms with the learned potential OrbMol-v2, 4 runs (2 to 3 atoms): 9 to 17 s each on 8 vCPUs (AMD EPYC).", "r²SCAN+rVV10 relaxation of a molecule in our DFT code, with the learned potential OrbMol-v2 choosing the steps, 5 runs (2 to 3 atoms): 10 to 135 s each on 16 vCPUs (AMD EPYC, Intel Xeon).", "r²SCAN+rVV10 single point of a molecule in our DFT code, with a search for lower electronic states, 5 runs (2 to 3 atoms): 37 to 309 s each on 8 vCPUs (AMD EPYC, AMD EPYC 9755, Intel Xeon).", "rev-vdW-DF2 single point of a molecule in our DFT code, with a search for lower electronic states, 4 runs (2 to 3 atoms): 16 to 104 s each on 8 vCPUs (AMD EPYC, AMD EPYC 9755).", "RPBE single point of a molecule in our DFT code, with a search for lower electronic states, 4 runs (2 to 3 atoms): 8 to 69 s each on 8 vCPUs (AMD EPYC, Intel Xeon).", "HSE06-D3(BJ) single point of a molecule in our DFT code, with a search for lower electronic states, 3 runs (2 to 3 atoms): 17 to 158 s each on 8 vCPUs (AMD EPYC, Intel Xeon).", "ωB97M-V single point of a molecule in our DFT code, with a search for lower electronic states, 2 runs (2 atoms): 60 to 71 s each on 8 vCPUs (AMD EPYC).", "a run of our DFT code that needed more memory (3 atoms): 395 s on 8 vCPUs (Intel Xeon).", "ωB97M-V single point of a molecule in our DFT code, with a search for lower electronic states (3 atoms): 258 s on 16 vCPUs (Intel Xeon).", "HSE06-D3(BJ) single point of a molecule in our DFT code, with a search for lower electronic states (3 atoms): 13 s on one H200.", "ωB97M-V single point of a molecule in our DFT code, with a search for lower electronic states (3 atoms): 22 s on one H200.", "r²SCAN+rVV10 single point of the bulk crystal in our DFT code, with a search for lower electronic states (3 atoms): 4 s on 16 vCPUs (AMD EPYC).", "rev-vdW-DF2 single point of the bulk crystal in our DFT code, with a search for lower electronic states (3 atoms): 5 s on 16 vCPUs (AMD EPYC).", "RPBE single point of the bulk crystal in our DFT code, with a search for lower electronic states (3 atoms): 4 s on 16 vCPUs (AMD EPYC).", "HSE06-D3(BJ) single point of the bulk crystal in our DFT code, with a search for lower electronic states (3 atoms): 46 s on 16 vCPUs (AMD EPYC).", "ωB97M-V single point of the bulk crystal in our DFT code, with a search for lower electronic states (3 atoms): 14 s on one H200."]}